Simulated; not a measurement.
{"formula": "Y6SiP2S3", "space_group": "C2/m", "property": "Bader charges", "method": {"name": "r²SCAN, with Bader's analysis of the density", "program": "our DFT code", "known_error": "In our tests on over 100 crystals, our DFT code's and VASP's mean charges of an element differed by 0.01 e in the median, and by about 0.3 e at most, in perchlorates, where our DFT code's match a calculation with all the electrons."}, "notes": ["Sites are numbered by element in the order of the structure's list, and are given only where an element's atoms differ by 0.05 e or more.", "A Bader charge is not an oxidation state: in a salt it's usually smaller, and in an alloy it also counts how the atoms share the space.", "Our own script averages the atoms' charges, and gives any maximum of the density on a bond between two like atoms of a non-metal or metalloid to those atoms.", "Electrons between the atoms, as in an electride, count as an atom's unless the density has a maximum there."], "values": {"mean_charges_e": {"Y": 1.8, "Si": -2.1, "P": -1.99, "S": -1.57}, "charges_of_unlike_sites_e": {"Y1": 1.8, "Y2": 1.83, "Y3": 1.76}, "mean_basin_volumes_Å3": {"Y": 15.3, "Si": 32.2, "P": 30.2, "S": 28.5}}, "structure": {"cell": {"a": 17.414, "b": 3.991, "c": 7.991, "beta": 103.23}, "sites": [["Y", "4i", 0.165, 0, 0.0877], ["Y", "4i", 0.1689, 0, 0.5785], ["Y", "4i", 0.4986, 0, 0.7527], ["Si", "2a", 0, 0, 0], ["P", "4i", 0.3326, 0, 0.6651], ["S", "2c", 0, 0, 0.5], ["S", "4i", 0.3323, 0, 0.1679]], "relaxed_in": "r²SCAN", "starting_structure": "a calculated one from the Alexandria database"}, "ground_state": {"method": "r²SCAN", "program": "our DFT code", "energy_above_hull_meV_per_atom": 12, "magnetic_order": "none"}, "run_times": {"this_property": ["Our DFT code, r²SCAN single point with Bader charges (12 atoms, 405 k-points): 15 s on 16 vCPUs (AMD EPYC)."]}}